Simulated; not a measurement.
{"formula": "Zn7Ga4Al", "space_group": "P-3m1", "property": "relaxed structure and formation energy", "method": {"name": "r²SCAN", "program": "dft", "known_error": "On alloys and other crystals with few anions or none in our tests, it missed measured formation enthalpies by 0.05 eV per atom and volumes by 1.5% on average. Its competing phases and elements may have used any of our builds. Put on one zero, their energies agreed within 0.13 meV per atom in nine of ten, but about one magnetic run in fifty ended in another state."}, "notes": ["A learned potential took the relaxation's first steps, and DFT finished it. No distortion of lower symmetry was looked for, except any that an order of spins or orbitals brings, so the crystal may be unstable against one.", "The hull is built from a list of measured and predicted phases of these elements, in the same method. Most of those were relaxed by a learned potential and then loosely by DFT, which in a few left the potential's cell as it was.", "The states at the Fermi level are averaged over about 0.1 eV.", "A label such as Zn1 counts that element's sites, in the structure's order.", "The formation energy is relative to hcp Zn, α-Ga and fcc Al.", "Our list of phases has no other structure of this formula, so none was compared."], "structure": {"cell": {"a": 2.885, "c": 25.829}, "sites": [["Zn", "1a", 0, 0, 0], ["Zn", "2c", 0, 0, 0.2479], ["Zn", "2d", "1/3", "2/3", 0.1684], ["Zn", "2d", "1/3", "2/3", 0.4167], ["Ga", "2d", "1/3", "2/3", 0.6678], ["Ga", "2d", "1/3", "2/3", 0.9158], ["Al", "1b", 0, 0, 0.5]], "relaxed_in": "r²SCAN", "before_relaxation": {"source": "a calculated one from the Alexandria database", "space_group": "P-3m1", "cell": {"a": 2.946, "c": 26.25}, "sites": [["Zn", "1a", 0, 0, 0], ["Zn", "2c", 0, 0, 0.2494], ["Zn", "2d", "1/3", "2/3", 0.1685], ["Zn", "2d", "1/3", "2/3", 0.4178], ["Ga", "2d", "1/3", "2/3", 0.6666], ["Ga", "2d", "1/3", "2/3", 0.916], ["Al", "1b", 0, 0, 0.5]]}}, "values": {"formation_energy_eV_per_atom": 0.071, "energy_above_hull_meV_per_atom": 71, "cohesive_energy_eV_per_atom": 2.03, "band_gap_eV": 0.0, "states_at_fermi_level_per_eV_per_atom": 0.27, "unenhanced_sommerfeld_coefficient_mJ_per_K2_per_mol_of_atoms": 0.63, "density_g_per_cm3": 6.81, "volume_Å3_per_atom": 15.51, "magnetic_order": "none", "dimensions_of_bonding": 3, "is_polar": false, "nearest_neighbours_Å": {"Zn–Zn": 2.64, "Zn–Al": 2.72, "Zn–Ga": 2.74}, "neighbours": {"Zn1": "6 Ga at 2.74 Å and 6 Zn at 2.88 Å [cuboctahedron]", "Zn2 and Zn3": "9 Zn at 2.64 to 2.88 Å and 3 Ga at 2.74 Å [cuboctahedron]", "Zn4": "3 Al at 2.72 Å, 3 Ga at 2.74 Å and 6 Zn at 2.88 Å [cuboctahedron]", "Ga1 and Ga2": "6 Zn at 2.74 Å and 6 Ga at 2.88 Å [cuboctahedron]", "Al": "6 Zn at 2.72 Å and 6 Al at 2.88 Å [cuboctahedron]"}, "lowest_mixture_of_other_formulas": [{"formula": "Zn", "share_of_atoms": 0.583}, {"formula": "Ga", "share_of_atoms": 0.333}, {"formula": "Al", "share_of_atoms": 0.083}], "energy_above_that_mixture_meV_per_atom": 71}, "notes_on_the_results": {"notes": ["The relaxed crystal is itself among the listed phases, one from Alexandria.", "No lower state came from starting with parallel spins."]}, "run_times": {"relaxation_and_ground_state": ["The learned potential PET-MAD, first guess at the structure, which DFT may not use (12 atoms): 16 s on 4 vCPUs (Intel Xeon).", "r²SCAN single point, 5 runs (12 atoms): from 11 s (225 k-points, light settings) to 27 s (648 k-points) on 4 vCPUs (AMD EPYC), summing to 86 s.", "r²SCAN relaxation, 3 runs (12 atoms): from 9 s (225 k-points, 5 steps) to 31 s (648 k-points, 12 steps) on 16 vCPUs (AMD EPYC), summing to 55 s.", "r²SCAN single point with band energies (12 atoms, 392 k-points, bands at 122 k-points): 11 s on 16 vCPUs (AMD EPYC).", "Together these used 24 vCPU-minutes."]}}